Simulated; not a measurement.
{"formula": "PtGaF6", "space_group": "P-1", "property": "a calculation that gave no result", "of": {"calculation": "magnetocrystalline anisotropy", "settings": {"functional": "r2SCAN", "self-consistent": false}}, "method": {"name": "magnetocrystalline anisotropy, for the crystal as relaxed in r²SCAN", "program": "dft"}, "notes": ["The remaining notes are on the crystal's structure and ground state.", "With spin–orbit coupling a gap in r²SCAN is usually too narrow, so it needn't be nearer the real one than the gap without.", "The magnetic orders were compared without spin–orbit coupling, which is strong on Pt, and can change which is lowest.", "r²SCAN can choose the wrong magnetic order, or give one to a crystal that really has none."], "caution": "The crystal's structure or ground state is in some doubt; see the notes after the results.", "structure": {"cell": {"a": 4.914, "b": 4.977, "c": 5.329, "alpha": 63.29, "beta": 89.6, "gamma": 61.48}, "sites": [["Pt", "1a", 0, 0, 0], ["Ga", "1f", 0.5, 0, 0.5], ["F", "2i", 0.1113, 0.1487, 0.2511], ["F", "2i", 0.2488, 0.1578, 0.7414], ["F", "2i", 0.4323, 0.4422, 0.2762]], "relaxed_in": "r²SCAN", "starting_structure": "a calculated one from the Alexandria database"}, "ground_state": {"method": "r²SCAN", "program": "dft", "energy_above_hull_meV_per_atom": 54, "magnetic_order": "antiferromagnetic"}, "notes_on_the_results": {"notes": ["The anisotropy is not settled, since second variation couldn't be solved, and self-consistent runs alone aren't made for an order of so low a symmetry. The finest k-mesh has 60 points, with a smearing of 0.05 eV.", "The remaining notes are on the crystal's structure and ground state.", "Without a U, the gap in r²SCAN of a compound with moments on an open d shell can be several times too narrow."]}, "run_times": {"this_calculation": ["r²SCAN single point with force-theorem magnetic anisotropy, stopped by an error (16 atoms, 60 k-points, spin-polarised): 21 s on 16 vCPUs (AMD EPYC).", "r²SCAN single point (16 atoms, 60 k-points, spin-polarised): 10 s on 16 vCPUs (AMD EPYC).", "pymatgen, Ewald sums of magnetic dipoles: 1 s on 4 vCPUs (AMD EPYC).", "Together these used 8.3 vCPU-minutes."]}}